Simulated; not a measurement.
{"formula": "GdRuO4", "space_group": "P-1", "property": "dielectric response", "method": {"name": "r²SCAN finite displacements for the vibrations and the Born charges, by forces and Berry phases, and HSE06 perturbation theory for the electronic permittivity, at 0 K, in its magnetic order and averaged over that order's domains", "program": "dft", "known_error": "In our tests of this method on magnetic insulators in which HSE06 gave a value, most of them with a U, the electronic permittivity was typically 5% from the measured one (12 crystals, whose mean errors reached 10%), and the static one typically 7% (15, many measured at room temperature, whose mean errors reached 21%), but no tested crystal had a moment on a 4d or 5d metal."}, "notes": ["Perturbation theory here doesn't take r²SCAN with spin, so the electronic permittivity is HSE06's, on the same structure.", "The indices and the reflectance, at normal incidence, hold well below the gap and above the vibrations, and the polarisability is by Clausius and Mossotti's relation. A single permittivity is a mean over directions, and the single index and the reflectance follow from the mean electronic permittivity. The principal indices are listed lowest first, and the birefringence is their spread.", "Tensors have x along a and y in the plane of a and b, and a Born tensor is that of the atom at its site's listed position, with a row for each direction of the field. An element's sites are numbered in the structure's order.", "The listed frequencies are harmonic, at Γ and transverse, with each degenerate set given once. Stability away from Γ wasn't calculated.", "The remaining notes are on the crystal's structure and ground state.", "r²SCAN can choose the wrong magnetic order, or give one to a crystal that really has none."], "caution": "Some of these results are doubtful; see the notes after them.", "structure": {"cell": {"a": 5.374, "b": 7.442, "c": 7.483, "alpha": 79.84, "beta": 87.45, "gamma": 89.53}, "sites": [["Gd", "2i", 0.2023, 0.4014, 0.3244], ["Gd", "2i", 0.2665, 0.8954, 0.3617], ["Ru", "2i", 0.2398, 0.2979, 0.834], ["Ru", "2i", 0.2814, 0.8019, 0.836], ["O", "2i", 0.0232, 0.8759, 0.67], ["O", "2i", 0.0425, 0.3269, 0.6136], ["O", "2i", 0.0871, 0.799, 0.0557], ["O", "2i", 0.1577, 0.5535, 0.8343], ["O", "2i", 0.3694, 0.0532, 0.8273], ["O", "2i", 0.3998, 0.2929, 0.0608], ["O", "2i", 0.4733, 0.629, 0.3095], ["O", "2i", 0.4988, 0.1771, 0.3889]], "relaxed_in": "r²SCAN", "starting_structure": "a guess, made by putting other elements into another crystal's structure, and relaxing or resizing it with learned potentials"}, "values": {"static_permittivity": 33.2, "electronic_permittivity": 7.26, "ionic_permittivity": 26.0, "refractive_index": 2.69, "principal_refractive_indices": [2.517, 2.748, 2.807], "birefringence": 0.29, "reflectance_below_the_gap": 0.21, "electronic_polarisability_Å3_per_formula_unit": 11.9, "static_permittivity_tensor": [[33.3, 3.2, 1.7], [3.2, 38.4, 0.9], [1.7, 0.9, 28.1]], "electronic_permittivity_tensor": [[7.57, 0.07, -0.15], [0.07, 7.79, -0.29], [-0.15, -0.29, 6.41]], "born_charges_e": [{"site": "Gd1", "mean": 4.56, "tensor": [[4.95, 0.19, 0.07], [-0.13, 4.17, -0.02], [-0.66, -0.17, 4.57]]}, {"site": "Gd2", "mean": 4.49, "tensor": [[4.8, -0.2, -0.24], [0.08, 3.76, -0.03], [0.45, 0.11, 4.92]]}, {"site": "Ru1", "mean": 7.55, "tensor": [[7.94, 0.54, 0.74], [-1.74, 8.84, -0.16], [-0.41, -0.32, 5.87]]}, {"site": "Ru2", "mean": 7.24, "tensor": [[7.33, -0.2, -0.56], [2.1, 8.73, -0.3], [0.53, -0.42, 5.66]]}, {"site": "O1", "mean": -2.87, "tensor": [[-3.45, 0.39, -1.21], [0.32, -2.26, 0.31], [-1.36, 0.43, -2.91]]}, {"site": "O2", "mean": -3.23, "tensor": [[-3.14, -0.07, -1.04], [-0.05, -2.02, 0.17], [-0.58, 0.04, -4.53]]}, {"site": "O3", "mean": -2.64, "tensor": [[-3.69, -0.56, 1.85], [-0.45, -1.65, -0.36], [1.29, -0.09, -2.59]]}, {"site": "O4", "mean": -3.3, "tensor": [[-2.14, 0.07, -0.65], [-0.39, -6.81, 0.25], [-0.54, 0.1, -0.95]]}, {"site": "O5", "mean": -3.13, "tensor": [[-1.88, -0.17, 0.58], [0.22, -6.47, 0.29], [0.62, 0, -1.04]]}, {"site": "O6", "mean": -2.73, "tensor": [[-3.83, 0.53, -1.87], [0.42, -1.72, -0.49], [-1.19, -0.16, -2.64]]}, {"site": "O7", "mean": -2.87, "tensor": [[-3.88, -0.66, 1.51], [-0.51, -2.5, 0.16], [1.64, 0.32, -2.24]]}, {"site": "O8", "mean": -3.06, "tensor": [[-3.0, 0.13, 0.82], [0.13, -2.05, 0.18], [0.19, 0.16, -4.11]]}], "infrared_active_frequencies_cm-1": [85, 111, 128, 137, 151, 170, 179, 211, 229, 238, 248, 259, 273, 302, 311, 321, 324, 329, 354, 385, 405, 414, 424, 454, 475, 495, 556, 565, 586, 617, 659, 709, 754], "permittivity_that_each_adds": [0.18, 1.89, 0.83, 1.68, 2.26, 0.16, 0.31, 2.1, 0.03, 0.74, 0.69, 2.7, 2.35, 0.89, 0.2, 0.1, 0.35, 0.29, 1.5, 1.4, 0.99, 1.64, 0.06, 0.06, 0.83, 0.29, 0.32, 0.47, 0.46, 0.05, 0.13, 0.01, 0.03], "other_optical_frequencies_cm-1": [71, 94, 99, 109, 121, 130, 141, 162, 166, 172, 189, 230, 245, 272, 275, 294, 320, 325, 345, 361, 372, 388, 403, 420, 425, 443, 455, 487, 523, 543, 559, 605, 611, 635, 711, 756], "highest_polar_longitudinal_frequency_cm-1": 777}, "ground_state": {"method": "r²SCAN", "program": "dft", "energy_above_hull_meV_per_atom": 0, "magnetic_order": "ferrimagnetic"}, "notes_on_the_results": {"notes": ["Of the 26.0 that the ions add to the mean permittivity, 2.70 comes from the vibration at 259 cm⁻¹ (kinetic energy 78% O and 20% Ru), 2.35 from that at 273 cm⁻¹ (70% O and 26% Ru) and 2.26 from that at 151 cm⁻¹ (44% Gd, 43% O and 13% Ru). The lowest vibration that adds 0.1 or more is at 85 cm⁻¹ (89% Gd), and adds 0.18. The polar vibrations' mean frequency, weighted by what each adds and taken over inverse squares, is 201 cm⁻¹.", "The lowest optical vibration's kinetic energy is 81% Gd and 13% Ru, and the highest one's 99% O.", "Where the gap without exact exchange is narrow or closed, as it is here, HSE06's electronic permittivity can be far off.", "The structure's symmetry forbids piezoelectricity.", "For comparison, the crystal was relaxed again and calculated wholly in PBEsol, with a U of 3.5 eV on Ru. Its volume there is 1.3% smaller. Its gap on the k-mesh is then 0.83 eV. That gives a mean electronic permittivity of 10.11 and a static one of 32.0, with the lowest vibration at 74 cm⁻¹. That relaxation, and any run in PBEsol with phonons or Berry phases, count in this record's times, but not in its values.", "The remaining notes are on the crystal's structure and ground state.", "The crystal's relaxation began in space group P2_1/c with 24 atoms in the primitive cell, and didn't keep that symmetry.", "Without a U, the gap in r²SCAN of a compound with moments on an open d shell can be several times too narrow.", "The ground state leaves out spin–orbit coupling, which is strong on Ru, and can change or remove the moments, and with them the order and any gap."]}, "run_times": {"this_property": ["r²SCAN finite-difference Γ-point phonons with their ground state (24 atoms, 90 k-points, spin-polarised): 2.0 h on 16 vCPUs (Intel Xeon).", "r²SCAN single point with Berry-phase polarisation, 145 runs (24 atoms, 175 k-points, spin-polarised): 43 s to 4.7 min each on 16 vCPUs, summing to 4.2 h.", "HSE06 single point (24 atoms, 36 k-points, spin-polarised): 4.0 min on 16 vCPUs (Intel Xeon).", "HSE06 DFPT permittivity and Born charges with their ground state (24 atoms, 36 k-points, further k-points of its own for the field's response, spin-polarised): 19 min on 32 vCPUs (AMD EPYC).", "PBEsol+U single point, 3 runs (24 atoms, spin-polarised): from 21 s (36 k-points) to 84 s (192 k-points) on 16 vCPUs (AMD EPYC), summing to 2.9 min.", "PBEsol+U relaxation (24 atoms, 64 k-points, spin-polarised, 6 steps): 52 s on 16 vCPUs (AMD EPYC).", "PBEsol+U single point with band energies, 3 runs (24 atoms, 140 k-points, spin-polarised): from 58 s (bands at 15 k-points) to 2.3 min (bands at 245 k-points) on 16 vCPUs (AMD EPYC), summing to 4.3 min.", "PBEsol+U DFPT Γ-point phonons, permittivity and Born charges with their ground state (24 atoms, 90 k-points, further k-points of its own for the field's response, spin-polarised): 20 min on 16 vCPUs (Intel Xeon).", "Together these used 118 vCPU-hours."]}}